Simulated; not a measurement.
{"formula": "K2BaHg2Se4", "space_group": "C2/m", "property": "orbital make-up of the electronic states", "method": {"name": "r²SCAN+rVV10, with Löwdin's projections of the states", "program": "our DFT code", "known_error": "In our tests on 61 crystals, our DFT code and VASP agreed within 0.05 eV on a centre and 1 point on a share nine times in ten, but another choice of orbitals often changes a share by 10 to 60% of itself, and typically moves a centre by 0.1 eV, or by 0.3 for an early metal's d and 0.7 for a metal's p."}, "notes": ["Our DFT code projects the states on free atoms' orbitals, made orthogonal by Löwdin's method, and our own script averages over energy, so counts and shares are approximate.", "A shell's centre is the mean energy of the middle 80% of its filled states, over all its element's atoms, and its marks are the means around their 10% and 90% points. Its count includes its share of the bonds, so a formally empty shell has one too.", "Energies are from the valence-band top, and states are counted down to −17 eV. A shell may have gaps between its marks, so its centre is a mean and needn't be a level. Weight in a distant band can pull a mark far out, and the centre too.", "The shares of the highest filled and the lowest empty state are means over any states that are degenerate with them. Those within 0.3 eV can differ, since a flatter band nearby can outweigh that state.", "The empty d shell of Ba is projected on for the shares, and not for the counts.", "The d shell of Ba is wide enough to take in part of the neighbours' states, so its weight in the filled states can be too high.", "These states are calculated without spin–orbit coupling, which would split Ba 5p, Hg 5d and Se 4p.", "The remaining notes are on the crystal's structure and ground state.", "Without spin–orbit coupling, a narrow gap in r²SCAN+rVV10 of a compound of Sb, Te, Hg or Tl can be too wide as well as too narrow."], "caution": "Some of these results are doubtful; see the notes after them.", "values": {"filled_shells": {"K 3p": {"electrons_per_atom": 6.0, "centre_eV": -13.57, "lower_mark_eV": -13.7, "upper_mark_eV": -13.4}, "Ba 5p": {"electrons_per_atom": 6.0, "centre_eV": -12.24, "lower_mark_eV": -12.9, "upper_mark_eV": -11.1}, "Hg 5d": {"electrons_per_atom": 10.0, "centre_eV": -6.6, "lower_mark_eV": -6.9, "upper_mark_eV": -5.9}, "Se 4p": {"electrons_per_atom": 5.1, "centre_eV": -1.53, "lower_mark_eV": -4.3, "upper_mark_eV": -0.4}}, "shares_within_0.3_eV_of_the_valence_band_top_percent": {"Se 4p": 90, "Hg 5d": 3, "Ba 5d": 2, "the rest": 5}, "shares_within_0.3_eV_of_the_conduction_band_bottom_percent": {"Se 4p": 33, "Ba 5d": 3, "Hg 5d": 1, "the rest": 63}, "shares_of_the_highest_filled_state_percent": {"Se 4p": 93, "Hg 5d": 2, "the rest": 6}, "shares_of_the_lowest_empty_state_percent": {"Se 4p": 26, "Ba 5d": 4, "the rest": 70}}, "structure": {"cell": {"a": 16.826, "b": 4.409, "c": 8.045, "beta": 110.06}, "sites": [["K", "4i", 0.1263, 0, 0.5554], ["Ba", "2a", 0, 0, 0], ["Hg", "4i", 0.3306, 0, 0.0055], ["Se", "4i", 0.2129, 0, 0.2061], ["Se", "4i", 0.4724, 0, 0.2673]], "relaxed_in": "r²SCAN+rVV10", "starting_structure": "a calculated one from the Alexandria database"}, "ground_state": {"method": "r²SCAN+rVV10", "program": "our DFT code", "energy_above_hull_meV_per_atom": 30, "magnetic_order": "none"}, "notes_on_the_results": {"notes": ["The highest energy at which K 3p holds most of the states is −13.48 eV, and the next band begins 0.40 eV above that. The highest energy at which Ba 5p holds most of the states is −11.83 eV, with no empty range between that and the next filled states.", "The rest of the states lies in shells that aren't named, such as most elements' outer s, or in no orbital, as between the atoms. At the conduction-band bottom it is so large that the named shells are a poor description. Most metals' empty p shells aren't projected on, so their neighbours' counts and shares take in part of that weight."]}, "run_times": {"this_property": ["Our DFT code, r²SCAN+rVV10 single point with density of states, 2 runs (9 atoms, 144 k-points, 1,352-point k-mesh for the density of states): 73 to 74 s each on 16 vCPUs (Intel Xeon).", "Of these, the runs added for the analysis of the shells (methods run: r²SCAN+rVV10) used 20 vCPU-minutes.", "Of these, the runs added for the analysis of the band edges (methods run: r²SCAN+rVV10) used 19 vCPU-minutes.", "A calculation may also rest on runs that weren't added for it."]}}